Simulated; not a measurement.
{"formula": "Sr2AgGa2", "space_group": "Amm2", "property": "optical response and colour of a metal", "method": {"name": "r²SCAN", "program": "dft", "known_error": "In our tests on 21 metals, its reflectance near 633 nm missed the measured one by 4 percentage points in the median, but by 19 to 28 in copper, TiN and AuAl₂, and in an earlier test by 38 in VN."}, "notes": ["The spectrum is that of independent particles, without local fields or spin–orbit coupling. The free electrons' damping isn't calculated, but taken as 0.1 eV. The transitions between bands are smeared by 0.1 eV, and their lifetimes, which would smooth peaks and dips, are left out.", "A reflectance is a flat surface's at normal incidence, and the colour is that of its mirror reflection in daylight. They and ε are means over polarisations. The film is free-standing and has that mean ε, and the sunlight is AM1.5G. The sphere is far smaller than the wavelength, and a value for a range is a mean over photon energy. The dip is the lowest clear local minimum from 390 to 750 nm, and its place is only rough.", "r²SCAN puts the filled d bands of Ag too high, so any transitions from them begin too low, in a true metal by some tenths of an eV.", "The lowest plasmon is taken as the first energy at which ε₁ rises through zero with an ε₂ under 2, or under 5 if that zero is sharp. The strongest peak of energy loss can lie far higher. Over 8 eV ε₁ often grazes zero, so the plasmon can be many eV wide, and another zero could have counted. Its energy hasn't been tested against measurement."], "values": {"unscreened_plasma_energy_of_free_electrons_eV": 4.42, "least_unscreened_plasma_energy_over_polarisations_eV": 2.87, "polarisation_of_plasmon_and_onset": "along a", "lowest_plasmon_eV": 10.79, "interband_onset_eV": null, "reflectance_percent": {"450 nm": 44, "550 nm": 44, "633 nm": 58, "650 nm": 59}, "permittivity_at_633_nm": {"ε1": -6.1, "ε2": 8.9}, "dip_in_reflectance": {"wavelength_nm": 510, "reflectance_percent": 40}, "interband_ε2": {"0.5 eV": 44, "0.75 eV": 41, "1 eV": 36, "1.25 eV": 24, "1.5 eV": 14, "2 eV": 8.3, "3 eV": 10, "5 eV": 4.0}, "plasmonic_quality_−ε1/ε2_at_633_nm": 0.68, "colour_CIELAB": {"L*": 74, "a*": 10, "b*": 3, "C*": 10}, "sunlight_absorbed_by_an_opaque_piece_percent": 38, "daylight_through_a_10_nm_film_percent": 45, "width_of_hyperbolic_range_eV": 0.0, "absorption_of_a_small_sphere_in_water_um2_per_um3": {"400 to 700 nm": 27, "700 to 1350 nm": 7.1}, "mean_interband_ε2_from_800_to_2500_nm": 31}, "structure": {"cell": {"a": 4.011, "b": 4.665, "c": 14.269}, "sites": [["Sr", "2a", 0, 0, 0], ["Sr", "2a", 0, 0, 0.2441], ["Ag", "2b", 0.5, 0, 0.4249], ["Ga", "2b", 0.5, 0, 0.6257], ["Ga", "2b", 0.5, 0, 0.8177]], "relaxed_in": "r²SCAN", "starting_structure": "a calculated one from the Alexandria database"}, "ground_state": {"method": "r²SCAN", "program": "dft", "energy_above_hull_meV_per_atom": 123, "magnetic_order": "none"}, "notes_on_the_results": {"notes": ["The free electrons' plasma energy is 4.42 eV (5.4 along a, 4.6 along b and 2.9 along c). The plasmon is given for light polarised along a, where the crystal conducts best. That polarisation's ε₁ first rises through zero at 2.36 eV, but with an ε₂ of 4.9 that is too damped to count as a plasmon. With such a loss a zero counts only if its width is under a fifth of its energy, and this one's width is 1.04 eV. The lowest zero that is sharp, or has little loss, is the plasmon at 10.79 eV.", "Up to 8 eV, the mean ε₂ of the transitions between bands has a local peak of 11 at 2.9 eV. For light polarised along a, the ε₂ of the transitions between bands is already over 1 at 0.3 eV, the lowest energy that is looked at, so no onset is given. A clear window, in which it stays under 1 just above the plasmon, is looked for only where the plasmon lies under 5 eV.", "At 633 nm, by axis, ε is −4.0 + 4.3i along a, −2.2 + 9.6i along b and −12 + 13i along c. Depending on the polarisation, it reflects 56% along a, 47% along b and 69% along c, a contrast of 22 points.", "Between 0.5 and 5 eV, a small sphere of it in water absorbs with its most prominent peak at 2.08 eV, where its cross-section for each volume is 29 μm² per μm³ and ε is −2.5 + 4.3i for the polarisation that absorbs most. By 5 eV that cross-section has risen further, to 104. The sphere's plasmon needs ε₁ near −3.5 and a small ε₂.", "From 0.3 eV, the lowest energy that is looked at, to 1.01 eV, ε₁ is negative for one polarisation and positive for another, and that is the widest of several such stretches. But to count as hyperbolic it has to be larger in size than ε₂ in both, and no such range is 0.05 eV wide. Within that stretch it comes nearest at 0.47 eV, where ε is −126 + 61i along a, −70 + 50i along b and 38 + 73i along c."]}, "run_times": {"this_property": ["r²SCAN single point with independent-particle optics (5 atoms, 448 k-points, 112-point k-mesh for the optics, 82 bands, k·p interpolation between the k-points): 84 s on 4 vCPUs (Intel Xeon)."]}}